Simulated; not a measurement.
{"formula": "Pb3Bi2S6", "space_group": "Cmcm", "property": "relaxed structure and ground state", "method": {"name": "HSEsol", "program": "dft", "in_general": "The crystal is relaxed with density functional theory in a plane-wave PAW code, using HSEsol, a hybrid of PBEsol with a quarter of exact exchange at short range, with spin. DFT starts from a learned potential's guess (PET-MAD or PET-OMat) where that lies near the starting structure, and from the starting structure too where the guess goes far. A few collinear magnetic orders are tried wherever a moment survives, and the relaxation keeps the starting symmetry unless such an order lowers it. All this is at 0 K, for perfectly ordered crystals, without zero-point energy, spin–orbit coupling, a Hubbard U or long-range dispersion forces. Here r²SCAN relaxes each crystal first and searches its magnetic orders. HSEsol then relaxes it again on a coarser k-mesh, and its energy is corrected to the usual mesh by the change that r²SCAN shows between the two. In HSE06, where we tested it, that leaves an error of about 2 meV per atom in an insulator, and up to 20 in a metal. Where both functionals give a crystal no moments and a gap of over 0.15 eV, and r²SCAN shows that the coarser mesh displaces its structure, that is corrected in the same way.", "caveats": ["Spin–orbit coupling, which is left out, may narrow or close this gap. In our tests on 266 insulators with bismuth, pooled over methods from PBE and r²SCAN to hybrids and G₀W₀, it took 0.45 eV off the gap in the median, and up to 1.7.", "HSEsol keeps HSE06's screening length, which HSE06's authors chose partly by its agreement with 13 solids' measured band gaps, and this crystal may have been among them.", "The real crystal has Pb and Bi mixed almost equally on two sites. This is an ordered model of it, with Bi on the one that it seems to prefer."]}, "values": {"volume_Å3_per_atom": 25.22, "density_g_per_cm3": 7.37, "formation_energy_eV_per_atom": -0.468, "band_gap_eV": 1.04, "least_direct_gap_eV": 1.04, "magnetic_order": "none"}, "structure": {"cell": {"a": 4.058, "b": 13.316, "c": 20.535}, "sites": [["Pb", "4c", 0, 0.1833, 0.25], ["Bi", "8f", 0, 0.0845, 0.6332], ["Pb", "8f", 0, 0.3574, 0.5474], ["S", "4a", 0, 0, 0], ["S", "4c", 0, 0.8294, 0.25], ["S", "8f", 0, 0.2734, 0.1056], ["S", "8f", 0, 0.4515, 0.6645]], "relaxed_in": "HSEsol", "starting_structure": "a guess, made by exchanging Pb and Bi on two sites of an entry of the Crystallography Open Database", "before_relaxation": {"space_group": "Cmcm", "cell": {"a": 4.09, "b": 13.58, "c": 20.51}, "sites": [["Pb", "4c", 0, 0.1632, 0.25], ["Bi", "8f", 0, 0.082, 0.6428], ["Pb", "8f", 0, 0.3622, 0.5441], ["S", "4a", 0, 0, 0], ["S", "4c", 0, 0.81, 0.25], ["S", "8f", 0, 0.275, 0.087], ["S", "8f", 0, 0.457, 0.673]]}}, "notes_on_the_results": {"notes": ["Relaxed Pb₃Bi₂S₆: space group Cmcm, 22 atoms in the primitive cell, 25.22 Å³ per atom, 7.37 g/cm³", "Neighbours: Pb1 has 8 S (2 at 2.81, 2 at 3.20 and 4 at 3.23 Å, the nearest two 92° apart). Bi has 6 S at 2.66 to 2.96 Å [BiS₆ octahedron, uneven bonds, angles 84 to 94°]. Pb2 has 6 S (5 at 2.71 to 2.94 and 1 at 3.33 Å). S1 has 4 Pb at 2.94 Å and 2 Bi at 2.96 Å. S2 has 2 Bi at 2.66 Å and 2 Pb at 2.81 Å. S3 has 2 Bi at 2.83 Å and 4 Pb (2 at 2.93, 1 at 3.20 and 1 at 3.33 Å). S4 has 3 Pb (1 at 2.71 and 2 at 3.23 Å) and 2 Bi at 2.77 Å.", "DFT ends in this structure both from the starting structure and from a learned potential's guess. Those two relaxations were in r²SCAN, from whose result HSEsol went on.", "Formation energy: −0.468 eV per atom, from fcc Pb (space group Fm-3m), rhombohedral Bi (space group R-3m) and orthorhombic S₈ (space group Fddd).", "Magnetism: no moments.", "r²SCAN had relaxed the crystal to 26.28 Å³ per atom.", "Band gap (HSEsol): 1.04 eV, direct, at the zone-boundary point k = (0, 1, 0). Spin–orbit coupling, which is left out, may narrow or close this gap. In our tests on 266 insulators with bismuth, pooled over methods from PBE and r²SCAN to hybrids and G₀W₀, it took 0.45 eV off the gap in the median, and up to 1.7. On this structure r²SCAN's gap is 0.91 eV, and direct. Here k is in the reciprocal axes of the conventional cell."]}, "run_times": {"this_calculation": ["The learned potential PET-MAD, first guess at the structure, which DFT may not use (22 atoms): 9 s on 4 vCPUs (Intel Xeon).", "r²SCAN single point, 3 runs (22 atoms): from 11 s (20 k-points) to 33 s (24 k-points, spin-polarised) on 4 vCPUs (AMD EPYC), summing to 76 s.", "r²SCAN single point (22 atoms, 96 k-points): 9 s on 16 vCPUs (AMD EPYC).", "r²SCAN relaxation, 5 runs (22 atoms): from 8 s (24 k-points, 5 steps) to 15 s (40 k-points, 7 steps) on 16 vCPUs, summing to 56 s.", "HSEsol relaxation (22 atoms, 20 k-points, 8 steps): 16 min on 32 vCPUs (AMD EPYC).", "r²SCAN single point with band energies, 2 runs (22 atoms, 48 k-points): 19 s (bands at 13 k-points) and 25 s (bands at 62 k-points) on 16 vCPUs.", "HSEsol single point with band energies (22 atoms, 20 k-points, bands at 4 k-points): 3.2 min on 32 vCPUs (Intel Xeon).", "Together these used 11 vCPU-hours."]}}